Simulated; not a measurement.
{"series": "the O 1s line of O that is bonded to two Hf and one Ru at an interface, from that of the amorphous HfO₂ there, by the stack", "what_changes": "the stack, and the atom's own place and strain", "about": "These values are gathered from the members' own records, and the series may have further members that aren't given here. A pair of members is compared in the methods that have both. The methods disagree on it if two put it in opposite orders, each by more than any stated margin, and it's otherwise too close to tell if one is within that margin. Signs are counted likewise. A percentage is null where the mean size is within the margin. Agreement between methods doesn't show that they're right.", "quantities": [{"quantity": "its shift, in eV", "methods_and_checks": ["XPS binding energies by ΔSCF in VASP 6.6.1, with plane waves to 420 eV and PAW potentials, in the meta-GGA r²SCAN, the meta-GGA LAK and the GGA PBEsol, each self-consistent. A binding energy is the total energy with one core electron taken from one atom, less the ground state's, with the atoms held. The valence electrons relax about the hole. The hole is spherical and has no spin, and the other core electrons are frozen, so there are no multiplets, spin–orbit splittings, satellites or widths. The structures were relaxed beforehand in our DFT code's r²SCAN. The runs have the one k-point (¼, ¼, 0), 0.2 eV of Gaussian smearing and no spin. The electron goes to the Fermi level, so the cell stays neutral. The hole's periodic images are removed by this study's own model of a Gaussian charge between grounded plates, with the oxide's calculated optical permittivity. The metal's electrons screen the hole, partly on its own atom, whose gain is counted in the bands within about 1 eV of the Fermi level. Holes are made only in the metal and within about 5.5 Å of it, since in so small a cell a further one and its images can pull the oxide's conduction band down to the Fermi level. Each binding energy is calculated as a difference from the same line in a gas, and put on an absolute scale by the measured O 1s at 539.9 eV in H₂O (as given in Huang, J. Chem. Theory Comput., 20, 7990, 2024). A shift uses no measured value. Against measurements, this study's HSE06 values (r²SCAN's at metals) were off on average by 0.32 eV (28.4%) in 55 shifts of atoms at interfaces or defects (with the right sign in 50 of the 51 of 0.3 eV or more), 0.33 eV (12.1%) in 16 shifts between layers (with the right sign in 16 of the 16 of 0.3 eV or more) and 0.42 eV (42% of a typical shift of 1 eV) in 38 lines counted from another element's or from a metal's Fermi level. Our marks are 25% with nine right signs in ten for each of the first two groups, and 0.5 eV for the third. By those, the first misses. Without GeO₂'s values, whose miss led us to change Ge's PAW file, the first group was 0.29 eV (26.6%) off, and the first misses. 49 more measured values have no calculated one. A measured peak's assignment to a bonding is itself often inferred, and some were measured on another shell, as Ga's and Ge's 3d. Of the shifts in the first two groups, O's 12 were 0.50 eV (32.1%) off. As a test of the frozen core, HSE06's shifts between gas molecules were set against all-electron ΔSCF in PySCF: O 1s was, on average over 15 shifts, 0.02 eV (1%) off. Each value is one atom's, in one small model, and atoms of one bonding differ by a few tenths of an eV in a glass. The core is frozen but for the hole."], "members": [{"member": "O122 in a stack of amorphous HfO₂ between Ru(0001) electrodes, 2.4 Å into the amorphous HfO₂ from the electrode's outer plane at interface 1", "note": "At a gate the oxide's mean line has the screening of up to three holes, which the metal screens unevenly, so it's uncertain by a few tenths of an eV.", "r²SCAN": -0.18, "LAK": -0.17, "PBEsol": -0.17}, {"member": "O183 in a stack of amorphous HfO₂ between Ru(0001) electrodes, 1.9 Å into the amorphous HfO₂ from the electrode's outer plane at interface 1", "note": "At a gate the oxide's mean line has the screening of up to three holes, which the metal screens unevenly, so it's uncertain by a few tenths of an eV.", "r²SCAN": 0.06, "LAK": 0.05, "PBEsol": 0.12}], "agreement": {"margin": 0.1, "all methods": {"on_each_member's_sign": {"agree": 1, "disagree": 0, "too_close_to_tell": 1}, "on_each_pair's_order": {"agree": 1, "disagree": 0}}, "LAK against r²SCAN": {"on_each_member's_sign": {"agree": 1, "disagree": 0, "too_close_to_tell": 1}, "on_each_pair's_order": {"agree": 1, "disagree": 0}, "mean_difference": 0.0, "mean_absolute_difference_as_percent_of_the_mean_size": 8.3, "mean_absolute_difference_in_changes_between_members_as_percent_of_their_mean_size": 8.3}, "PBEsol against r²SCAN": {"on_each_member's_sign": {"agree": 1, "disagree": 0, "too_close_to_tell": 1}, "on_each_pair's_order": {"agree": 1, "disagree": 0}, "mean_difference": 0.035, "mean_absolute_difference_as_percent_of_the_mean_size": 29.2, "mean_absolute_difference_in_changes_between_members_as_percent_of_their_mean_size": 20.8}}}]}